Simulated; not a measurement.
{"material": "BaTiO₃/La₀.₅Y₀.₅ScO₃ on SrTiO₃(001)", "family": "junctions of perovskite oxides", "design": {"substrate": "SrTiO3", "face": "001", "first": "BaTiO3", "second": "La0.5Y0.5ScO3"}, "junction": "BaTiO₃/La₀.₅Y₀.₅ScO₃ on SrTiO₃(001)", "structure": "perovskite", "substrate": "SrTiO₃", "face": "(001)", "method": {"program": "dft", "version": "0.2.0 for most permittivities and relaxations of superlattices", "settings": "PAW at 520 eV. Each layer is relaxed in r²SCAN as a strained bulk crystal. Its band edges are those of a dielectric-dependent hybrid, which is PBE0 with its share of exact exchange set once to the inverse of the layer's electronic permittivity in r²SCAN. r²SCAN adds the shifts from a finer k-mesh and from spin–orbit coupling. The potentials at the atoms of an r²SCAN superlattice line up the two layers, whose middles are held while the interfaces relax, and the barriers are the mean of its two interfaces'."}, "check_against_measurements": {"summary": "The barrier for holes was compared with five measured junctions (Schafranek et al., 2011; Treske et al., 2015; Baniecki et al., 2017; Kim et al., 2019; Hoffmann et al., 2026), which are too few for a verdict. Two of the five are photoemission values that their authors think 0.3 and 0.4 eV too small, and two more junctions were left out since laboratories disagree. Its mean error was 0.58 eV in a value, more than the measured values' mean size of 0.34 eV, and 0.43 eV in a change between two junctions, which beats predicting no change (0.73 eV) only through one of the five. Two barriers calculated as 1.1 eV were measured as 0.16 and 0.30 eV, and one calculated as −0.54 eV as 0.15 eV. HSE06, which hadn't been chosen beforehand, did better on the same five, with 0.37 eV in a value and 0.16 eV in a change. The barrier for electrons did worse than predicting no change, with a mean error of 1.2 eV on six junctions, whose values were derived from valence offsets and gaps, or from tunnelling fits that their authors call underestimates (Kim et al., 2017 and 2019; Cho et al., 2021). Alloys and the gaps are unchecked.", "properties": {"barrier for holes": {"bar": "missed, with too few cases, an error in a change of 0.43 eV, against a bar of 0.35 and 0.73 for predicting no change, and an error in a value of 0.58 eV, against a bar of 0.17", "least_change_taken_as_resolved": "0.75 eV"}}, "failed": {"barrier for electrons": "an error in a change of 0.83 eV, against a bar of 0.13 and 0.27 for predicting no change"}}, "warnings": "An alloy is one small ordered cell, the interfaces are undoped, and the atoms don't vibrate. Whether a layer could be grown, or would relax its strain, separate or take another structure, is untested. Each bulk layer keeps a centre of inversion, so a ferroelectric is calculated unpolarised. The superlattice's free planes can polarise. In five junctions with a titanate, barring their moves in the plane changed the r²SCAN line-up by up to 0.05 eV. Relaxed in the DFT code's r²SCAN, eleven alloys' lattice constants lay from 0.1% below to 0.8% above the interpolated ones, so an alloy's strains can be out by that much. Two B cations in equal amounts are in rock-salt order, whose gap may be far from a random alloy's. The layers share an AO plane at one interface and a BO₂ plane at the other, and the barriers are the mean of the two. Those planes leave no charge even where the cations' valences differ, so any electron gas is left out.", "definitions": "The barrier for electrons is the second layer's conduction edge less the first's, and that for holes is the first's valence edge less the second's. Of the four methods, the last is the result, and the only one that the check against measurements speaks of. The substrate only sets the lattice in the plane. Strain is positive under tension, against a lattice that in an alloy is interpolated linearly between calculated ones.", "barriers_from_the_first_layer_into_the_second_eV": {"r²SCAN": {"electrons": 2.659, "holes": -0.21}, "HSE06": {"electrons": 2.897, "holes": -0.216}, "dielectric-dependent hybrid": {"electrons": 3.055, "holes": 0.1}, "that hybrid with spin–orbit coupling": {"electrons": 3.069, "holes": 0.094}}, "calculated_alignment": "between straddling and staggered, as one barrier is under 0.1 eV", "layers": [{"material": "BaTiO₃", "is_an_ordered_model_of_an_alloy": false, "strains_along_the_cell_vectors_in_the_plane_percent": [-2.21, -2.21], "principal_strains_in_the_plane_percent": [-2.21, -2.21], "strain_along_the_growth_percent": 1.7, "mean_bonds_A": {"Ti–O": 1.979}, "mean_B_O_B_angles_degrees": {"in the plane": 180.0, "across the plane": 180.0}, "electronic_permittivity_r2scan": 6.0, "share_of_exact_exchange": 0.167, "orbitals_of_the_edges_r2scan": {"valence": {"O 2p": 1.0}, "conduction": {"Ti 3d": 1.0}}, "gap_eV": {"r²SCAN": 2.156, "HSE06": 3.223, "dielectric-dependent hybrid": 3.214, "that hybrid with spin–orbit coupling": 3.203}, "structure_before_relaxing_A": {"symbols": ["O", "O", "O", "O", "O", "O", "O", "O", "O", "O", "O", "O", "Ti", "Ti", "Ti", "Ti", "Ba", "Ba", "Ba", "Ba"], "cell": [[5.524, 0.0, 0.0], [0.0, 5.524, 0.0], [0.0, 0.0, 8.095968]], "positions": [[1.2429, 1.5191, -0.202422], [4.0049, 1.2429, 0.202422], [1.5191, 4.2811, -0.202422], [4.2811, 4.0049, 0.202422], [0.276169, 0.0, 2.023992], [2.485831, 2.762, 2.023992], [1.2429, 1.5191, 4.250406], [4.0049, 1.2429, 3.845562], [1.5191, 4.2811, 4.250406], [4.2811, 4.0049, 3.845562], [-0.276169, 0.0, 6.071976], [3.038169, 2.762, 6.071976], [0.0, 0.0, 0.0], [2.762, 2.762, 0.0], [0.0, 0.0, 4.047984], [2.762, 2.762, 4.047984], [2.762, 0.0, 2.023992], [0.0, 2.762, 2.023992], [2.762, 0.0, 6.071976], [0.0, 2.762, 6.071976]]}, "structure_after_relaxing_A": {"symbols": ["O", "O", "O", "O", "O", "O", "O", "O", "O", "O", "O", "O", "Ti", "Ti", "Ti", "Ti", "Ba", "Ba", "Ba", "Ba"], "cell": [[5.524, 0.0, 0.0], [0.0, 5.524, 0.0], [0.0, 0.0, 8.123792]], "positions": [[1.380992, 1.381013, 8.123798], [4.142992, 1.380987, -5e-06], [1.381008, 4.143013, 8.123798], [4.143008, 4.142987, -5e-06], [5e-06, 1.4e-05, 2.030948], [2.761995, 2.762014, 2.030948], [1.380992, 1.381013, 4.061891], [4.142992, 1.380987, 4.061901], [1.381008, 4.143013, 4.061891], [4.143008, 4.142987, 4.061901], [5.523995, -1.4e-05, 6.092844], [2.762005, 2.761986, 6.092844], [0.0, 0.0, 0.0], [2.762, 2.762, 0.0], [0.0, 0.0, 4.061896], [2.762, 2.762, 4.061896], [2.76201, 2.3e-05, 2.030948], [-1e-05, 2.762023, 2.030948], [2.76199, -2.3e-05, 6.092844], [1e-05, 2.761977, 6.092844]]}}, {"material": "La₀.₅Y₀.₅ScO₃", "is_an_ordered_model_of_an_alloy": true, "strains_along_the_cell_vectors_in_the_plane_percent": [-2.28, -2.28], "principal_strains_in_the_plane_percent": [-2.28, -2.28], "strain_along_the_growth_percent": 2.45, "mean_bonds_A": {"Sc–O": 2.086}, "mean_B_O_B_angles_degrees": {"in the plane": 143.7, "across the plane": 145.1}, "electronic_permittivity_r2scan": 4.5, "share_of_exact_exchange": 0.222, "orbitals_of_the_edges_r2scan": {"valence": {"O 2p": 0.953, "La 5p": 0.012, "La 5d": 0.013, "Y 4d": 0.013}, "conduction": {"O 2p": 0.041, "Sc 3d": 0.682, "La 5d": 0.116, "La 4f": 0.143, "Y 4d": 0.017}}, "gap_eV": {"r²SCAN": 4.606, "HSE06": 5.904, "dielectric-dependent hybrid": 6.369, "that hybrid with spin–orbit coupling": 6.366}, "structure_before_relaxing_A": {"symbols": ["O", "O", "O", "O", "O", "O", "O", "O", "O", "O", "O", "O", "Sc", "Sc", "Sc", "Sc", "La", "Y", "La", "Y"], "cell": [[5.524, 0.0, 0.0], [0.0, 5.524, 0.0], [0.0, 0.0, 8.106505]], "positions": [[1.2429, 1.5191, -0.202651], [4.0049, 1.2429, 0.202651], [1.5191, 4.2811, -0.202651], [4.2811, 4.0049, 0.202651], [0.276216, 0.0, 2.026626], [2.485784, 2.762, 2.026626], [1.2429, 1.5191, 4.255904], [4.0049, 1.2429, 3.850601], [1.5191, 4.2811, 4.255904], [4.2811, 4.0049, 3.850601], [-0.276216, 0.0, 6.079879], [3.038216, 2.762, 6.079879], [0.0, 0.0, 0.0], [2.762, 2.762, 0.0], [0.0, 0.0, 4.053253], [2.762, 2.762, 4.053253], [2.762, 0.0, 2.026626], [0.0, 2.762, 2.026626], [2.762, 0.0, 6.079879], [0.0, 2.762, 6.079879]]}, "structure_after_relaxing_A": {"symbols": ["O", "O", "O", "O", "O", "O", "O", "O", "O", "O", "O", "O", "Sc", "Sc", "Sc", "Sc", "La", "Y", "La", "Y"], "cell": [[5.524, 0.0, 0.0], [0.0, 5.524, 0.0], [0.0, 0.0, 8.191244]], "positions": [[1.080465, 1.686307, 7.646331], [3.872689, 1.1142, 0.448988], [1.651311, 4.4098, 7.742255], [4.443535, 3.837693, 0.544913], [0.519172, 0.286099, 2.047811], [2.080439, 2.890393, 2.047811], [1.080465, 1.686307, 4.640535], [3.872689, 1.1142, 3.646633], [1.651311, 4.4098, 4.54461], [4.443535, 3.837693, 3.550709], [5.004828, -0.286099, 6.143433], [3.443561, 2.633607, 6.143433], [0.0, -0.0, -0.0], [2.762, 2.762, -0.0], [0.0, -0.0, 4.095622], [2.762, 2.762, 4.095622], [2.821153, -0.246519, 2.047811], [-0.108766, 2.486985, 2.047811], [2.702847, 0.246519, 6.143433], [0.108766, 3.037015, 6.143433]]}}], "superlattice": {"thicknesses_A": {"BaTiO₃": 22.3, "La₀.₅Y₀.₅ScO₃": 26.6}, "atoms_held": [1, 3, 6, 8, 11, 14, 17, 20, 23, 26, 29, 31, 34, 36, 39, 42, 45, 48, 51, 53, 56, 59, 63, 66, 70, 73, 76, 79, 82, 85, 89, 92, 95, 98, 102, 105, 108, 111, 115, 118], "structure_before_relaxing_A": {"symbols": ["O", "O", "O", "O", "O", "O", "O", "O", "O", "O", "O", "O", "O", "O", "O", "O", "O", "O", "O", "O", "O", "O", "O", "O", "O", "O", "O", "O", "O", "O", "O", "O", "O", "Ti", "Ti", "Ti", "Ti", "Ti", "Ti", "Ti", "Ti", "Ti", "Ti", "Ti", "Ba", "Ba", "Ba", "Ba", "Ba", "Ba", "Ba", "Ba", "Ba", "Ba", "Ba", "O", "O", "O", "O", "O", "O", "O", "O", "O", "O", "O", "O", "O", "O", "O", "O", "O", "O", "O", "O", "O", "O", "O", "O", "O", "O", "O", "O", "O", "O", "O", "O", "O", "O", "O", "O", "O", "O", "O", "Sc", "Sc", "Sc", "Sc", "Sc", "Sc", "Sc", "Sc", "Sc", "Sc", "Sc", "Sc", "Sc", "La", "La", "La", "Y", "Y", "Y", "La", "La", "La", "La", "Y", "Y", "Y"], "cell": [[5.524, 0.0, 0.0], [0.0, 5.524, 0.0], [0.0, 0.0, 48.961971]], "positions": [[1.380992, 1.381013, 6e-06], [1.380992, 1.381013, 8.123798], [1.380992, 1.381013, 16.24759], [4.142992, 1.380987, 8.123787], [4.142992, 1.380987, 16.247579], [1.381008, 4.143013, 6e-06], [1.381008, 4.143013, 8.123798], [1.381008, 4.143013, 16.24759], [4.143008, 4.142987, 8.123787], [4.143008, 4.142987, 16.247579], [5e-06, 1.4e-05, 2.030948], [5e-06, 1.4e-05, 10.15474], [5e-06, 1.4e-05, 18.278532], [2.761995, 2.762014, 2.030948], [2.761995, 2.762014, 10.15474], [2.761995, 2.762014, 18.278532], [1.380992, 1.381013, 4.061891], [1.380992, 1.381013, 12.185683], [1.380992, 1.381013, 20.309475], [4.142992, 1.380987, 4.061901], [4.142992, 1.380987, 12.185693], [4.142992, 1.380987, 20.309485], [1.381008, 4.143013, 4.061891], [1.381008, 4.143013, 12.185683], [1.381008, 4.143013, 20.309475], [4.143008, 4.142987, 4.061901], [4.143008, 4.142987, 12.185693], [4.143008, 4.142987, 20.309485], [5.523995, 5.523986, 6.092844], [5.523995, 5.523986, 14.216636], [2.762005, 2.761986, 6.092844], [2.762005, 2.761986, 14.216636], [2.762005, 2.761986, 22.340428], [0.0, 0.0, -0.0], [0.0, 0.0, 8.123792], [0.0, 0.0, 16.247584], [2.762, 2.762, 8.123792], [2.762, 2.762, 16.247584], [0.0, 0.0, 4.061896], [0.0, 0.0, 12.185688], [0.0, 0.0, 20.30948], [2.762, 2.762, 4.061896], [2.762, 2.762, 12.185688], [2.762, 2.762, 20.30948], [2.76201, 2.3e-05, 2.030948], [2.76201, 2.3e-05, 10.15474], [2.76201, 2.3e-05, 18.278532], [5.52399, 2.762023, 2.030948], [5.52399, 2.762023, 10.15474], [5.52399, 2.762023, 18.278532], [2.76199, 5.523977, 6.092844], [2.76199, 5.523977, 14.216636], [1e-05, 2.761977, 6.092844], [1e-05, 2.761977, 14.216636], [1e-05, 2.761977, 22.340428], [1.080465, 1.686307, 23.843326], [1.080465, 1.686307, 32.03457], [1.080465, 1.686307, 40.225814], [3.872689, 1.1142, 24.837227], [3.872689, 1.1142, 33.028471], [3.872689, 1.1142, 41.219715], [3.872689, 1.1142, 0.448988], [1.651311, 4.4098, 23.93925], [1.651311, 4.4098, 32.130494], [1.651311, 4.4098, 40.321738], [4.443535, 3.837693, 24.933152], [4.443535, 3.837693, 33.124396], [4.443535, 3.837693, 41.31564], [4.443535, 3.837693, 0.544913], [0.519172, 0.286099, 26.43605], [0.519172, 0.286099, 34.627294], [0.519172, 0.286099, 42.818538], [2.080439, 2.890393, 26.43605], [2.080439, 2.890393, 34.627294], [2.080439, 2.890393, 42.818538], [1.080465, 1.686307, 29.028774], [1.080465, 1.686307, 37.220018], [1.080465, 1.686307, 45.411262], [3.872689, 1.1142, 28.034872], [3.872689, 1.1142, 36.226116], [3.872689, 1.1142, 44.41736], [1.651311, 4.4098, 28.932849], [1.651311, 4.4098, 37.124093], [1.651311, 4.4098, 45.315337], [4.443535, 3.837693, 27.938948], [4.443535, 3.837693, 36.130192], [4.443535, 3.837693, 44.321436], [5.004828, 5.237901, 22.340428], [5.004828, 5.237901, 30.531672], [5.004828, 5.237901, 38.722916], [5.004828, 5.237901, 46.91416], [3.443561, 2.633607, 30.531672], [3.443561, 2.633607, 38.722916], [3.443561, 2.633607, 46.91416], [0.0, 0.0, 24.388239], [0.0, 0.0, 32.579483], [0.0, 0.0, 40.770727], [2.762, 2.762, 24.388239], [2.762, 2.762, 32.579483], [2.762, 2.762, 40.770727], [2.762, 2.762, 0.0], [0.0, 0.0, 28.483861], [0.0, 0.0, 36.675105], [0.0, 0.0, 44.866349], [2.762, 2.762, 28.483861], [2.762, 2.762, 36.675105], [2.762, 2.762, 44.866349], [2.821153, 5.277481, 26.43605], [2.821153, 5.277481, 34.627294], [2.821153, 5.277481, 42.818538], [5.415234, 2.486985, 26.43605], [5.415234, 2.486985, 34.627294], [5.415234, 2.486985, 42.818538], [2.702847, 0.246519, 22.340428], [2.702847, 0.246519, 30.531672], [2.702847, 0.246519, 38.722916], [2.702847, 0.246519, 46.91416], [0.108766, 3.037015, 30.531672], [0.108766, 3.037015, 38.722916], [0.108766, 3.037015, 46.91416]]}, "structure_after_relaxing_A": {"symbols": ["O", "O", "O", "O", "O", "O", "O", "O", "O", "O", "O", "O", "O", "O", "O", "O", "O", "O", "O", "O", "O", "O", "O", "O", "O", "O", "O", "O", "O", "O", "O", "O", "O", "Ti", "Ti", "Ti", "Ti", "Ti", "Ti", "Ti", "Ti", "Ti", "Ti", "Ti", "Ba", "Ba", "Ba", "Ba", "Ba", "Ba", "Ba", "Ba", "Ba", "Ba", "Ba", "O", "O", "O", "O", "O", "O", "O", "O", "O", "O", "O", "O", "O", "O", "O", "O", "O", "O", "O", "O", "O", "O", "O", "O", "O", "O", "O", "O", "O", "O", "O", "O", "O", "O", "O", "O", "O", "O", "O", "Sc", "Sc", "Sc", "Sc", "Sc", "Sc", "Sc", "Sc", "Sc", "Sc", "Sc", "Sc", "Sc", "La", "La", "La", "Y", "Y", "Y", "La", "La", "La", "La", "Y", "Y", "Y"], "cell": [[5.524, 0.0, 0.0], [0.0, 5.524, 0.0], [0.0, 0.0, 48.961971]], "positions": [[1.112333, 1.573652, -0.468293], [1.380992, 1.381013, 8.123798], [1.36979, 1.385558, 16.240483], [4.142992, 1.380987, 8.123787], [4.136735, 1.384136, 16.254804], [1.511966, 4.366061, -0.406368], [1.381008, 4.143013, 8.123798], [1.373503, 4.148004, 16.233617], [4.143008, 4.142987, 8.123787], [4.138233, 4.144981, 16.252008], [0.112389, 0.014706, 1.949283], [5e-06, 1.4e-05, 10.15474], [0.012456, -0.007363, 18.271633], [2.700922, 2.750241, 2.106071], [2.761995, 2.762014, 10.15474], [2.717881, 2.771976, 18.258735], [1.394616, 1.35303, 4.090855], [1.380992, 1.381013, 12.185683], [1.392826, 1.332766, 20.388969], [4.160759, 1.369041, 4.038461], [4.142992, 1.380987, 12.185693], [4.132884, 1.387832, 20.232949], [1.370795, 4.127137, 4.084779], [1.381008, 4.143013, 12.185683], [1.376009, 4.157408, 20.401546], [4.151146, 4.143504, 4.033474], [4.143008, 4.142987, 12.185693], [4.075738, 4.177808, 20.28831], [5.519989, 5.517827, 6.076958], [5.523995, 5.523986, 14.216636], [2.773117, 2.7578, 6.125014], [2.762005, 2.761986, 14.216636], [2.858229, 2.653101, 22.23789], [-0.068358, 0.028489, -0.050748], [0.0, 0.0, 8.123792], [-0.0027, 0.002514, 16.238922], [2.762, 2.762, 8.123792], [2.753383, 2.766685, 16.248872], [0.023116, -0.012588, 4.096744], [0.0, 0.0, 12.185688], [-0.021959, 0.045467, 20.31122], [2.763178, 2.74516, 4.024561], [2.762, 2.762, 12.185688], [2.772745, 2.811333, 20.322874], [2.782664, -0.031562, 2.054803], [2.76201, 2.3e-05, 10.15474], [2.749881, 0.012021, 18.253197], [5.523768, 2.740801, 2.042394], [5.52399, 2.762023, 10.15474], [5.513334, 2.772428, 18.265521], [2.769521, 5.517408, 6.099502], [2.76199, 5.523977, 14.216636], [0.001767, 2.75627, 6.098137], [1e-05, 2.761977, 14.216636], [0.006944, 2.802688, 22.358378], [1.046023, 1.687663, 24.331643], [1.080465, 1.686307, 32.03457], [1.082232, 1.688252, 40.215404], [3.824754, 1.018671, 24.543672], [3.872689, 1.1142, 33.028471], [3.874027, 1.132876, 41.22437], [3.960056, 1.118174, 0.034736], [1.793566, 4.504662, 24.024945], [1.651311, 4.4098, 32.130494], [1.643682, 4.416495, 40.32197], [4.466994, 3.78688, 24.932378], [4.443535, 3.837693, 33.124396], [4.430136, 3.856102, 41.321397], [4.426218, 3.957998, 0.045569], [0.473039, 0.215096, 26.478422], [0.519172, 0.286099, 34.627294], [0.508265, 0.311527, 42.81279], [2.165389, 2.923177, 26.483957], [2.080439, 2.890393, 34.627294], [2.060191, 2.896626, 42.801883], [1.090686, 1.689489, 29.001248], [1.080465, 1.686307, 37.220018], [1.034366, 1.733837, 45.432361], [3.865193, 1.091668, 28.033433], [3.872689, 1.1142, 36.226116], [3.844521, 1.121528, 44.430794], [1.658889, 4.397939, 28.962006], [1.651311, 4.4098, 37.124093], [1.680662, 4.476853, 45.238623], [4.482216, 3.817394, 27.957185], [4.443535, 3.837693, 36.130192], [4.434593, 3.851446, 44.340589], [5.28779, 5.526336, 22.248803], [5.004339, 5.237677, 30.542774], [5.004828, 5.237901, 38.722916], [5.0932, 5.307515, 46.897791], [3.460462, 2.628994, 30.541728], [3.443561, 2.633607, 38.722916], [3.338765, 2.692068, 46.849861], [0.056043, -0.052507, 24.446172], [0.0, 0.0, 32.579483], [-0.005288, 0.01248, 40.766127], [2.721091, 2.72885, 24.459026], [2.762, 2.762, 32.579483], [2.754886, 2.769294, 40.763796], [2.79157, 2.804258, -0.087357], [0.001682, -0.012659, 28.506821], [0.0, 0.0, 36.675105], [0.003356, 0.025404, 44.843048], [2.812794, 2.773653, 28.510764], [2.762, 2.762, 36.675105], [2.711197, 2.771468, 44.836739], [2.854768, 5.299033, 26.392712], [2.821153, 5.277481, 34.627294], [2.812953, 5.286974, 42.817226], [5.532141, 2.47289, 26.448081], [5.415234, 2.486985, 34.627294], [5.391787, 2.507437, 42.820872], [2.778556, 0.104975, 22.288599], [2.7057, 0.248675, 30.534893], [2.702847, 0.246519, 38.722916], [2.706056, 0.221874, 46.898751], [0.129523, 3.038994, 30.521096], [0.108766, 3.037015, 38.722916], [0.016261, 3.044852, 46.965837]]}}, "run_times": ["r²SCAN relaxation of a strained layer in the DFT code, 4 runs (20 atoms): 33 to 45 s each on 16 vCPUs (AMD EPYC, Intel Xeon).", "r²SCAN bands and permittivity of a strained layer in the DFT code, 2 runs (20 atoms): 29 to 143 s each on 16 vCPUs (AMD EPYC, Intel Xeon).", "r²SCAN, HSE06, dielectric-dependent hybrid and spin–orbit levels of a strained layer in the DFT code, 2 runs (20 atoms): 61 to 190 s each on 16 vCPUs (AMD EPYC).", "r²SCAN relaxation of the superlattice (120 atoms): 280 s on 16 vCPUs (Intel Xeon)."]}